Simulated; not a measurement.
{"formula": "Sr2AuZn4Ge3", "space_group": "P-4m2", "property": "optical response and colour of a metal", "method": {"name": "r²SCAN", "program": "dft", "known_error": "In our tests on 21 metals, its reflectance near 633 nm missed the measured one by 4 percentage points in the median, but by 19 to 28 in copper, TiN and AuAl₂, and in an earlier test by 38 in VN."}, "notes": ["The spectrum is that of independent particles, without local fields or spin–orbit coupling. The free electrons' damping isn't calculated, but taken as 0.1 eV. The transitions between bands are smeared by 0.1 eV, and their lifetimes, which would smooth peaks and dips, are left out.", "A reflectance is a flat surface's at normal incidence, and the colour is that of its mirror reflection in daylight. They and ε are means over polarisations. The film is free-standing and has that mean ε, and the sunlight is AM1.5G. The sphere is far smaller than the wavelength, and a value for a range is a mean over photon energy. The dip is the lowest clear local minimum from 390 to 750 nm, and its place is only rough.", "The lowest plasmon is taken as the first energy at which ε₁ rises through zero with an ε₂ under 2, or under 5 if that zero is sharp. The strongest peak of energy loss can lie far higher. Over 8 eV ε₁ often grazes zero, so the plasmon can be many eV wide, and another zero could have counted. Its energy hasn't been tested against measurement."], "values": {"unscreened_plasma_energy_of_free_electrons_eV": 4.45, "least_unscreened_plasma_energy_over_polarisations_eV": 2.77, "polarisation_of_plasmon_and_onset": "across c", "lowest_plasmon_eV": 12.79, "interband_onset_eV": null, "reflectance_percent": {"450 nm": 53, "550 nm": 50, "633 nm": 46, "650 nm": 44}, "permittivity_at_633_nm": {"ε1": 7.6, "ε2": 17}, "dip_in_reflectance": {"wavelength_nm": 700, "reflectance_percent": 42}, "interband_ε2": {"0.5 eV": 28, "0.75 eV": 18, "1 eV": 21, "1.25 eV": 17, "1.5 eV": 15, "2 eV": 18, "3 eV": 17, "5 eV": 6.5}, "colour_CIELAB": {"L*": 75, "a*": 0, "b*": -4, "C*": 4}, "sunlight_absorbed_by_an_opaque_piece_percent": 45, "daylight_through_a_10_nm_film_percent": 24, "width_of_hyperbolic_range_eV": 0.0, "absorption_of_a_small_sphere_in_water_um2_per_um3": {"400 to 700 nm": 13, "700 to 1350 nm": 7.9}, "mean_interband_ε2_from_800_to_2500_nm": 19}, "structure": {"cell": {"a": 4.331, "c": 10.772}, "sites": [["Sr", "2g", 0, 0.5, 0.2512], ["Au", "1a", 0, 0, 0], ["Zn", "1c", 0.5, 0.5, 0.5], ["Zn", "1d", 0, 0, 0.5], ["Zn", "2g", 0, 0.5, 0.8657], ["Ge", "1b", 0.5, 0.5, 0], ["Ge", "2g", 0, 0.5, 0.6336]], "relaxed_in": "r²SCAN", "starting_structure": "a calculated one from the Alexandria database"}, "ground_state": {"method": "r²SCAN", "program": "dft", "energy_above_hull_meV_per_atom": 24, "magnetic_order": "none"}, "notes_on_the_results": {"notes": ["The free electrons' plasma energy is 4.45 eV (5.1 across c and 2.8 along c). The plasmon is given for light polarised across c, where the crystal conducts best. That polarisation's ε₁ first rises through zero at 1.66 eV, but with an ε₂ of 11 that is too damped to count as a plasmon. The lowest zero that is sharp, or has little loss, is the plasmon at 12.79 eV.", "Up to 8 eV, the mean ε₂ of the transitions between bands has a local peak of 20 at 2.7 eV. For light polarised across c, the ε₂ of the transitions between bands is already over 1 at 0.3 eV, the lowest energy that is looked at, so no onset is given. A clear window, in which it stays under 1 just above the plasmon, is looked for only where the plasmon lies under 5 eV.", "At 633 nm, depending on the polarisation, it reflects 42% across c and 52% along c, a contrast of 9 points by the unrounded values.", "Between 0.5 and 5 eV, a small sphere of it in water absorbs with its most prominent peak at 1.64 eV, where its cross-section for each volume is 12 μm² per μm³ and ε is −0.73 + 11i for the polarisation that absorbs most. By 5 eV that cross-section has risen further, to 83. The sphere's plasmon needs ε₁ near −3.5 and a small ε₂.", "From 0.52 eV to 1.66 eV, ε₁ is negative for one polarisation and positive for another. But to count as hyperbolic it has to be larger in size than ε₂ in both, and no such range is 0.05 eV wide. Within that stretch it comes nearest at 0.72 eV, where ε is −47 + 23i across c and 19 + 24i along c."]}, "run_times": {"this_property": ["r²SCAN single point with independent-particle optics (10 atoms, 294 k-points, 147-point k-mesh for the optics, 135 bands, k·p interpolation between the k-points): 68 s on 4 vCPUs (AMD EPYC)."]}}